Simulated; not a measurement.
{"formula": "Ge3P4", "space_group": "P-43m", "property": "infrared spectrum", "method": {"name": "r²SCAN, from the harmonic vibrations at Γ and the Born charges", "program": "dft", "known_error": "In our tests of r²SCAN on 200 measured infrared and Raman lines of 41 crystals, half of the frequencies were within 1.6% and nine in ten within 7%, soft ones worst, but no intensity was compared with a measurement."}, "notes": ["By symmetry, the optical modes are A1 + E, seen in Raman spectra alone; 3T2, seen in both Raman and infrared spectra; and 2T1, seen in neither.", "Only a few kinds of bond are examined in naming a mode's motion, so it may also stretch others.", "The lines are at their harmonic, transverse frequencies. Stability away from Γ wasn't calculated. Intensities are areas, averaged over directions and for a mole of the formula as it's written. A relative one has the largest as 100, and is null where symmetry forbids the line. Only the main shares of the kinetic energy are given."], "caution": "The crystal's structure or ground state is in some doubt; see the notes after the results.", "structure": {"cell": {"a": 5.226}, "sites": [["Ge", "3c", 0, 0.5, 0.5], ["P", "4e", 0.2228, 0.2228, 0.2228]], "relaxed_in": "r²SCAN", "starting_structure": "a calculated one from the Alexandria database"}, "values": {"infrared_active_lines": 3, "strongest_line_cm-1": 371, "its_intensity_km_per_mol": 1316, "total_intensity_km_per_mol": 1451, "highest_polar_longitudinal_frequency_cm-1": 386, "lines": [{"frequency_cm-1": 107, "symmetry": "T1", "relative_intensity": null, "raman_active": false, "kinetic_energy": "Ge 73%, P 27%"}, {"frequency_cm-1": 156, "symmetry": "T2", "relative_intensity": 6, "raman_active": true, "kinetic_energy": "Ge 55%, P 45%"}, {"frequency_cm-1": 291, "symmetry": "T2", "relative_intensity": 4, "raman_active": true, "kinetic_energy": "P 56%, Ge 44%", "motion": "stretches Ge–P"}, {"frequency_cm-1": 302, "symmetry": "A1", "relative_intensity": null, "raman_active": true, "kinetic_energy": "P 100%"}, {"frequency_cm-1": 342, "symmetry": "T1", "relative_intensity": null, "raman_active": false, "kinetic_energy": "P 73%, Ge 27%", "motion": "stretches Ge–P"}, {"frequency_cm-1": 353, "symmetry": "E", "relative_intensity": null, "raman_active": true, "kinetic_energy": "P 100%", "motion": "stretches Ge–P"}, {"frequency_cm-1": 371, "symmetry": "T2", "relative_intensity": 100, "raman_active": true, "kinetic_energy": "P 63%, Ge 37%", "motion": "stretches Ge–P"}]}, "ground_state": {"method": "r²SCAN", "program": "dft", "energy_above_hull_meV_per_atom": 45, "magnetic_order": "none"}, "notes_on_the_results": {"notes": ["The Born charges, as means over directions and each element's atoms, are 2.02 for Ge and −1.51 for P. A line's dipole needn't follow from the mean Born charges, since their principal values run from −1.85 to −0.84 for P. A flat surface's strongest phonon polariton, at which the permittivity is −1, lies at 385 cm⁻¹.", "The remaining notes are on the crystal's structure and ground state.", "In r²SCAN, a gap as narrow as this crystal's is often half the real one, or less."]}, "run_times": {"this_property": ["r²SCAN DFPT Γ-point phonons, permittivity and Born charges with their ground state (7 atoms, 256 k-points, 14×14×14 k-mesh for the density and further k-points of its own for the field's response): 61 s on 4 vCPUs (AMD EPYC 9R45)."]}}